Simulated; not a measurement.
{"fragment": "CH3I", "formula": "CH3I", "face": "tetragonal MoSi₂(110)", "about": "Part of a network of reactions for the thermal atomic layer deposition of MoSi2 on itself. The slab was cut from the crystal at rev-vdW-DF2's lattice (a = 3.215, c = 7.867 Å), and is 6.8 Å thick, with its lowest 50% of atoms held and Mo and Si outermost. In rev-vdW-DF2 its surface energy is 8% above that of the lowest face that was tried, (112), at chemical potentials midway between those of the film's equilibria with its two neighbouring solids. In rev-vdW-DF2's tests of this slab with Cl, CO and an adatom, a finer k-mesh than the energies' moved an energy of adsorption by up to 0.005 eV (0.2%), a wider cell (where the site was the same) by 0.007 eV (0.3%), and more held layers by 0.04 eV (2.1%), where the percentages are of those energies' mean size. The film is taken to be this form of the crystal, though it may grow in another, or be amorphous.", "method": "Plane-wave PAW DFT. rev-vdW-DF2 made the structures and vibrations, from starts that learned potentials proposed, and r²SCAN+rVV10, optB88-vdW and RPBE are single points on those structures. optB88-vdW is close kin to rev-vdW-DF2, so their agreement shows little, and RPBE has no dispersion, so it binds large fragments too weakly. A star marks what is adsorbed. Each fragment is alone in its cell on a clean face, where a film that grows is crowded and rough. Energies are electronic, with no zero-point energy unless they say so. The slab is Mo28Si56, with its lowest 42 atoms held, in a cell of 1.25 nm² by 25 Å, with a dipole correction. Its k-mesh is 2×2 shifted for structures and 3×3 for energies, which are extrapolated from a Gaussian smearing of 0.2 eV. Each energy had a search for lower electronic states. rev-vdW-DF2's also tested for a magnet, and the other methods have spin only where it found one. Free molecules and solids were relaxed in rev-vdW-DF2 too, in cells and meshes of their own, and each method has one cutoff for them and the slab. Atoms count as bonded within 1.22 times the sum of their covalent radii plus 0.1 Å, and hollows of different stacking aren't told apart. Wavenumbers are with the slab held still, so by the reduced mass the stretch of a bond to one of its atoms is too low, by up to about half where that atom is much the lighter.", "search": "The learned potential PET-MAD relaxed 40 starts, which were made by docking it at random sites. It then tried 16 changes to the lowest. Another learned potential relaxed 96 more starts. DFT relaxed 5 of the proposed structures.", "known_errors": ["Against 9 binding energies of H, O and small molecules on Ru, Rh and Ir, derived from measurements, the mean absolute error was 0.33 eV (29% of the mean size) in rev-vdW-DF2, 0.49 (43%) in r²SCAN+rVV10, 0.33 (29%) in optB88-vdW and 0.29 (25%) in RPBE. In rev-vdW-DF2, all of them were too strong. RPBE's error is mostly that of NH₃ and two alkanes, which it binds too weakly or not at all. In rev-vdW-DF2, 7 differences between them of over 0.2 eV (0.61 on average) were 25% off, and 100% had the right sign. So rev-vdW-DF2 missed our pass mark (0.2 eV and 25%, with differences under 50% off and 85% right in sign). Trends between faces are barely tested. No measured case had a halogen, a precursor or a large ligand, or was on Mo or a compound.", "A random 75 early fragments were searched again, about three times as hard and from another seed. In rev-vdW-DF2 that found a state over 0.1 eV lower (3% of a mean formation energy) in 6 of them, by at most 0.8 eV. The larger ones among them had had about 50 to 65 starts on PET-MAD, where later ones have 112."], "adsorption_energy_eV": {"reaction": "CH3I(g) → CH3I*", "rev-vdW-DF2": -1.04, "r²SCAN+rVV10": -1.07, "optB88-vdW": -1.05, "RPBE": -0.36, "range": "0.71 eV, 81% of their mean size (0.03 eV without RPBE)", "signs": "agree"}, "formation_energy_eV": {"reaction": "CH4(g) + HI(g) → CH3I* + H2(g)", "rev-vdW-DF2": -0.39, "r²SCAN+rVV10": -0.34, "optB88-vdW": -0.42, "RPBE": 0.38, "range": "0.80 eV, 209% of their mean size (0.08 eV without RPBE)", "signs": "differ, but only by RPBE's"}, "desorption": {"about": "Whole, by detailed balance with an ideal gas, assuming that every collision sticks with no barrier, on 15 sites a nm². It may react sooner. The adsorbate's atoms vibrate harmonically on a rigid slab, with imaginary modes and those under 50 cm⁻¹ raised to that, which understates the entropy of what is loosely bound.", "°C": [200, 300, 400], "rev-vdW-DF2_zero_point_change_on_adsorbing_eV": 0.02, "free_energy_of_adsorption_at_10_Pa_eV": {"rev-vdW-DF2": [0.09, 0.32, 0.54], "r²SCAN+rVV10": [0.07, 0.29, 0.51], "optB88-vdW": [0.09, 0.31, 0.53], "RPBE": [0.78, 1.01, 1.23]}, "log10_rate_constant_per_s": {"rev-vdW-DF2": [4.8, 6.6, 7.8], "r²SCAN+rVV10": [4.6, 6.4, 7.6], "optB88-vdW": [4.8, 6.6, 7.8], "RPBE": [12.2, 12.6, 12.9], "range": [7.6, 6.2, 5.3], "range_without_RPBE": [0.2, 0.2, 0.2]}}, "in_rev-vdW-DF2": {"bonded": "I to 1 Mo", "bonds_to_the_slab_Å": {"I5–Mo(s)": [2.83]}, "own_bonds_Å": {"C1–H2": 1.09, "C1–H3": 1.09, "C1–H4": 1.09, "C1–I5": 2.18}, "bader_charge_e": 0.04, "bader_charges_e": {"C1": -0.17, "H2": 0.05, "H3": 0.05, "H4": 0.05, "I5": 0.06}, "work_function_eV": {"clean": 4.45, "with_it": 3.94}, "d_band_centre_of_the_bonded_atoms_when_clean_eV": -0.11, "largest_move_of_a_slab_atom_Å": 0.04, "wavenumbers_cm-1": "32 36 47 96 113 136 464 844 846 1203 1396 1403 2977 3093 3101", "structure_Å": "C1 0.00 0.00 3.61; H2 0.07 0.10 4.70; H3 -1.04 -0.05 3.27; H4 0.59 -0.84 3.23; I5 0.86 1.82 2.76; Mo(s) 0.81 1.60 -0.06"}, "run_times": ["a search for a fragment's poses with the learned potential PET-MAD (89 atoms): 195 s on 16 vCPUs (Intel Xeon).", "relaxations with a learned potential, and not DFT (89 atoms): 21 s on one shared H100.", "rev-vdW-DF2 relaxation of a slab, 6 runs (84 to 89 atoms): 23 to 953 s each on 16 vCPUs (AMD EPYC, Intel Xeon).", "rev-vdW-DF2 single point on a slab, with a search for lower electronic states, 3 runs (84 to 89 atoms): 23 to 793 s each on 16 vCPUs (AMD EPYC, Intel Xeon).", "r²SCAN+rVV10 single point on a slab, with a search for lower electronic states, 2 runs (84 to 89 atoms): 89 to 201 s each on 16 vCPUs (AMD EPYC).", "optB88-vdW single point on a slab, with a search for lower electronic states, 2 runs (84 to 89 atoms): 34 to 125 s each on 16 vCPUs (AMD EPYC, Intel Xeon).", "RPBE single point on a slab, with a search for lower electronic states, 2 runs (84 to 89 atoms): 37 to 53 s each on 16 vCPUs (AMD EPYC, Intel Xeon).", "rev-vdW-DF2 force constants of an adsorbate by finite differences in the DFT code (89 atoms): 705 s on 16 vCPUs (Intel Xeon)."]}